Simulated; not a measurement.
{"formula": "CrPdAl2", "space_group": "P4/mmm", "property": "relaxed structure and formation energy", "method": {"name": "r²SCAN", "program": "dft", "known_error": "On magnetic metals in our tests, it missed measured formation enthalpies by 0.08 eV per atom and volumes by 2% on average. Its competing phases and elements may have used any of our builds. Put on one zero, their energies agreed within 0.13 meV per atom in nine of ten, but about one magnetic run in fifty ended in another state."}, "notes": ["A learned potential took the relaxation's first steps, and DFT finished it. No distortion of lower symmetry was looked for, except any that an order of spins or orbitals brings, so the crystal may be unstable against one.", "The hull is built from a list of measured and predicted phases of these elements, in the same method. Most of those were relaxed by a learned potential and then loosely by DFT, which in a few left the potential's cell as it was.", "In our tests the cohesive energies of 22 transition metals missed by 0.4 eV per atom on average, and a compound carries its elements' errors in proportion.", "The states at the Fermi level are averaged over about 0.1 eV.", "The formation energy is relative to antiferromagnetic bcc Cr, fcc Pd (ferromagnetic in r²SCAN, unlike the real metal; the moments lower that metal by about 10 meV per Pd atom) and fcc Al.", "Our list of phases has no other structure of this formula, so none was compared.", "r²SCAN puts the magnetic metals Cr, Fe and Co too low in energy beside many of their compounds, so one that has been made can seem unstable, most of all where that element is among its competing phases. In our tests, the formation energies of CoSb, Co₂P, Zr₂Co, HfCo₂, FeGe, FeSi and Cr₃Si lay about 0.1 to 0.2 eV per atom above measured ones, but those of Pt's alloys with Cr or Fe (CrPt₃, FePt, FePt₃ and Fe₃Pt) lay about as far below.", "r²SCAN can give a metal moments that are too large, or that the real one lacks, and can choose the wrong order."], "values": {"formation_energy_eV_per_atom": -0.52, "energy_above_hull_meV_per_atom": 59, "cohesive_energy_eV_per_atom": 4.21, "band_gap_eV": 0.0, "states_at_fermi_level_per_eV_per_atom": 0.25, "unenhanced_sommerfeld_coefficient_mJ_per_K2_per_mol_of_atoms": 0.6, "density_g_per_cm3": 6.1, "volume_Å3_per_atom": 14.44, "magnetic_order": "antiferromagnetic", "kind_of_order_is_decided_in_this_method": true, "net_moment_μB_per_formula_unit": 0.0, "dimensions_of_bonding": 3, "is_polar": false, "nearest_neighbours_Å": {"Pd–Al": 2.63, "Cr–Al": 2.68}, "neighbours": {"Cr": "8 Al at 2.68 Å, 2 Pd at 3.01 Å and 4 Cr at 3.10 Å", "Pd": "8 Al at 2.63 Å, 2 Cr at 3.01 Å and 4 Pd at 3.10 Å", "Al": "4 Pd at 2.63 Å, 4 Cr at 2.68 Å and 6 Al (1 at 2.92 and 5 at 3.10 Å)"}, "lowest_mixture_of_other_formulas": [{"formula": "CrAl", "space_group": "Pm-3m", "share_of_atoms": 0.5, "formation_energy_eV_per_atom": -0.232, "structure_is_by_analogy": true}, {"formula": "PdAl", "space_group": "P2_13", "share_of_atoms": 0.5, "formation_energy_eV_per_atom": -0.926, "structure_is_from": "the Materials Project"}], "energy_above_that_mixture_meV_per_atom": 59}, "structure": {"cell": {"a": 3.096, "c": 6.025}, "sites": [["Cr", "1a", 0, 0, 0], ["Pd", "1b", 0, 0, 0.5], ["Al", "2h", 0.5, 0.5, 0.2576]], "relaxed_in": "r²SCAN", "before_relaxation": {"source": "a calculated one from the Alexandria database", "space_group": "P4/mmm", "cell": {"a": 3.021, "c": 6.167}, "sites": [["Cr", "1a", 0, 0, 0], ["Pd", "1b", 0, 0, 0.5], ["Al", "2h", 0.5, 0.5, 0.2408]]}}, "run_times": {"relaxation_and_ground_state": ["The learned potential PET-OMat, first guess at the structure, which DFT may not use (4 atoms): 14 s on 4 vCPUs (AMD EPYC).", "r²SCAN single point, 21 runs: from 5 s (4 atoms, 810 k-points, light settings) to 37 s (16 atoms, 200 k-points, spin-polarised, light settings) on 4 vCPUs (Intel Xeon), summing to 5.3 min.", "r²SCAN single point (16 atoms, 250 k-points, spin-polarised, light settings): 14 s on 16 vCPUs (Intel Xeon).", "r²SCAN relaxation, 2 runs (4 atoms, 648 k-points, spin-polarised): 18 s (7 steps) and 21 s (5 steps) on 4 vCPUs (Intel Xeon).", "r²SCAN relaxation, 7 runs (spin-polarised): from 8 s (4 atoms, 3,872 k-points, 5 steps) to 38 s (8 atoms, 324 k-points, 6 steps) on 16 vCPUs, summing to 2.2 min.", "r²SCAN single point with band energies (8 atoms, 800 k-points, bands at 184 k-points, spin-polarised): 14 s on 16 vCPUs (Intel Xeon).", "Together these used 67 vCPU-minutes."]}}